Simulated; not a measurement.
{"property": "core-level binding energies and their shifts (XPS)", "surface": "bare Si(100), with buckled dimers (p(2×2))", "species": "InMe3 (trimethylindium), adsorbed whole. Its In is bonded to 1 Si of the surface.", "structure_from": "r²SCAN+rVV10 in our DFT code relaxed it, after a search with a learned potential. It's the lowest structure found in which the adsorbate stays whole, but the search also met a lower product of a reaction.", "series": ["Core levels after adsorption of the compounds MMe3 on bare Si(100), with buckled dimers (p(2×2)), changing the central atom M", "Core levels after adsorption of InMe3 on the bare (100) faces of group IV, changing the crystal", "Core levels after adsorption of InMe3 on Si(100), changing how the surface is ended"], "slab": "The slab was cut from the bulk crystal, with 7 atomic layers and an H-capped back. The lowest 2 layers and their H are held. Here its cell has 56 Si, 25 H, In and 3 C in all, on 1.18 nm², which makes 0.85 of the added species per nm². The p(2×2) buckling stands in for the real face's closely related c(4×2).", "definition": "A binding energy is the energy that takes one electron out of that atom's core shell, with the other electrons relaxed and the nuclei held, as in the main line of an X-ray photoelectron spectrum (XPS). It counts from the clean face's vacuum level, with the substrate's own lines held where they are on the clean face, as spectra are aligned in practice. A measured spectrum counts from the sample's Fermi level, and so lies several eV lower, so it's the distances between the lines here, the substrate's included, that compare with one. A shift is this line less the other, so that a positive one is a higher binding energy. Its initial-state part is the change in the depth of the shell's Kohn–Sham level without a hole, and its final-state part is the rest, which is negative where the hole is better screened. Satellites, multiplets and vibrations are left out.", "method": "Plane-wave PAW DFT in VASP 6.6.1, in r²SCAN, HSE06 and PBEsol, all on that one structure, with a cutoff of 450 eV, real-space projectors, Gaussian smearing of 0.05 eV, a shifted 2×2 mesh, and the Coulomb kernel cut off across the vacuum. The PAW files are Si_GW, H, In_d and C. Each energy is the difference of two self-consistent total energies, with and without the hole (ΔSCF). The hole is spherical and has no spin, and the rest of the core is frozen. The runs have no spin. The electron leaves the slab. Our own classical correction turns the thin slab, with a hole in every cell, into a thick solid with one hole. It treats the hole as a charge in a layered dielectric (after Komsa and Pasquarello, Phys. Rev. Lett. 110, 095505, 2013), whose permittivity is the slab's own answer to a field in r²SCAN. With a hole the bands' fillings are held, with few or no empty bands, so VASP's warnings of too few bands and of their order are expected. The energy is minimised until a step gains under 3 meV, or for at most 16 steps (twice, if those still gain over 30), in PBEsol from the ground state's orbitals, and then in each other functional from the last one's. That aims at the state which grows out of the ground state, though where the hole pulls an empty level down, electrons can drift into it. HSE06 took one point of that mesh, plus r²SCAN's change from there to the whole mesh. Charges are Bader's, from critic2, and count the hole's own. They're only a rough guide to a shift, since a hole makes its atom's basin swell, and the border between two atoms of one element moves easily. So a species' gain of Bader electrons overstates what the hole draws from the slab, most of all where its atom is bonded to the surface. A bond here is a distance within about 0.4 Å of the sum of two covalent radii.", "scale": "The calculation gives only differences, so each functional is made to match one measured line of each element, which no shift depends on: In 3d5/2 at 443.9 eV from the Fermi level in indium (as given by the X-Ray Data Booklet), with HSE06 made to match r²SCAN on InMe3 gas instead; C 1s at 290.84 eV in CH4 gas (as given by Wang and Chong, 2025); Si 2p3/2 at 107.1 eV in SiH4 gas (our estimate from the 107.3 eV that Ozaki et al., 2016 give for Si 2p, which we take for the doublet's centre). ", "known_errors": "Our lab check was on bare and ended faces of Si, Ge, diamond and SiC, small organic molecules on Si and Ge, and bare III–V faces. r²SCAN missed 31 measured shifts between two lines of one element in one sample by 0.12 eV on average, or 25% of their mean size (HSE06 by 0.12 eV and PBEsol by 0.14 eV), and by 0.6 at most, and had the right sign in 24 of the 25 of 0.2 eV or more. It missed 6 distances between lines of unlike elements by 0.17 eV on average, or 0.06% (HSE06 by 0.16 eV and PBEsol by 0.24 eV), and by 0.3 at most. In a change of those from one species or surface to another it missed by 0.23 eV, or 25% of the changes' mean size. That met our own marks. It had no case like this one, with such a species on this sort of substrate, so these values' errors may be larger. The scale of In is set in a metallic crystal, and carries over to other materials less well. On such scales r²SCAN's binding energies of gases were off from measurements by -0.1 to +0.1 eV for Sn, -1.2 to -0.3 eV for Ti, -1.1 to -0.3 eV for Cr, +0.3 to +0.4 eV for Fe and +0.2 to +0.9 eV for Co (at most 0.3%), and no other element was tested. A distance between such a line and another element's has that error too, and shifts between like compounds should be surer. On the molecules by which we chose the PAW files, r²SCAN's shifts differed on average from those of all-electron PySCF, whose whole core relaxes, by 0.04 eV for In (2%; 3 molecules; 0.08 eV in the final-state part alone), 0.05 eV for C (1%; 10 molecules; 0.03 eV in the final-state part alone) and 0.18 eV for Si (7%; 6 molecules; 0.11 eV in the final-state part alone). In tests on a few insulators and semiconductors, a line moved by 0.03 eV on average and 0.16 at most with the holes twice as far apart, at the same coverage (21 holes, in PBEsol); by 0.03 eV on average and 0.10 at most with a thicker slab (9 holes, in PBEsol); by 0.01 eV on average and 0.08 at most with a finer k-mesh (15 holes, in PBEsol); by 0.03 eV on average and 0.13 at most with a cutoff of 600 eV and exact projectors (9 holes, in r²SCAN). No shift of a surface species from a free molecule was checked against measurements, and such a one also has the error of the face's vacuum level. The lines are for this coverage, and include the field of the species in the other cells. In three PBEsol tests outside metals, a quarter of the coverage moved a line by 0.14 to 0.37 eV, or 14 to 27% of the species' change to the vacuum level. A line also depends on its structure: bonds 0.02 Å shorter moved one molecule's Hf 4f by 0.22 eV.", "substrate": {"about": "Its own lines are of a hole on one atom near the clean slab's middle, which is only 4 Å under its outermost atoms, moved by their initial-state shifts to the mean of that element's atoms there.", "binding_energy_eV": {"Si 2p3/2": {"r²SCAN": 104.24, "HSE06": 104.29, "PBEsol": 104.34}}, "standard_deviation_of_those_atoms'_levels_in_r²SCAN_eV": {"Si": 0.17}, "electronic_permittivity_in_the_slab's_middle_in_r²SCAN": 12.9, "change_of_the_vacuum_level_from_the_clean_face's_in_r²SCAN_eV": 0.35}, "lines": [{"line": "In 3d5/2", "atom": "In1", "which_is": "In in InMe3, bonded to 3 C, and to Si of the surface", "atoms_like_it_with_itself": 1, "bond_lengths_ang": {"C": [2.18, 2.21, 2.21], "surface Si": [2.83]}, "height_over_the_clean_face's_outermost_heavy_atom_ang": 2.3, "binding_energy_eV": {"r²SCAN": 447.73, "HSE06": 447.66, "PBEsol": 447.77}, "shifts": [{"from": "free InMe3's In bonded to 3 C", "eV": {"r²SCAN": -2.76, "HSE06": -2.83, "PBEsol": -2.74}, "initial-state_part_in_r²SCAN_eV": -0.63, "final-state_part_in_r²SCAN_eV": -2.13}], "in_r²SCAN": {"bader_charge_without_and_with_the_hole_e": [1.11, 1.39], "species'_gain_of_bader_electrons_with_the_hole": 0.33, "correction_for_the_hole's_images_already_included_eV": 2.83}}, {"line": "C 1s", "atom": "C2", "which_is": "C in InMe3, bonded to 3 H and In", "atoms_like_it_with_itself": 3, "bond_lengths_ang": {"H": [1.09, 1.09, 1.09], "In": [2.21]}, "height_over_the_clean_face's_outermost_heavy_atom_ang": 1.9, "binding_energy_eV": {"r²SCAN": 287.27, "HSE06": 287.25, "PBEsol": 287.39}, "shifts": [{"from": "free InMe3's C bonded to 3 H and In", "eV": {"r²SCAN": -2.08, "HSE06": -2.14, "PBEsol": -2.08}, "initial-state_part_in_r²SCAN_eV": -0.2, "final-state_part_in_r²SCAN_eV": -1.88}], "in_r²SCAN": {"bader_charge_without_and_with_the_hole_e": [-0.3, -1.2], "species'_gain_of_bader_electrons_with_the_hole": 0.17, "range_of_the_like_atoms'_initial-state_shifts_from_this_one_eV": [-0.27, 0.0], "correction_for_the_hole's_images_already_included_eV": 2.81}}, {"line": "Si 2p3/2", "atom": "Si3", "which_is": "surface Si bonded to 3 Si, and to In of the species", "atoms_like_it_with_itself": 1, "bond_lengths_ang": {"Si": [2.31, 2.38, 2.38], "species In": [2.83]}, "height_over_the_clean_face's_outermost_heavy_atom_ang": -0.1, "binding_energy_eV": {"r²SCAN": 103.66, "HSE06": 103.73, "PBEsol": 103.84}, "shifts": [{"from": "the substrate's own line", "eV": {"r²SCAN": -0.59, "HSE06": -0.57, "PBEsol": -0.5}, "initial-state_part_in_r²SCAN_eV": -0.51, "final-state_part_in_r²SCAN_eV": -0.08}], "in_r²SCAN": {"bader_charge_without_and_with_the_hole_e": [0.11, -1.16], "correction_for_the_hole's_images_already_included_eV": 2.42}}], "agreement_of_the_functionals": {"shifts_whose_sign_they_agree_on": 3, "shifts_whose_sign_they_disagree_on": 0, "their_mean_span": "0.08 eV, or 5% of the shifts' mean size"}, "clean_face's_top_atoms'_binding_energies_in_r²SCAN_eV": ["Si bonded to 3 Si, 0.0 Å deep: 103.74", "Si bonded to 4 Si, 1.5 Å deep: 104.27", "Si bonded to 3 Si, 0.7 Å deep: 104.46"], "structure": {"about": "In Å, with z along the outward normal. The atoms with lines are numbered, and the rest of the species and the slab's nearest atoms follow.", "cell_ang": [[10.872, 0.0, 0.0], [0.0, 10.872, 0.0], [0.0, 0.0, 25.0]], "atoms": ["In1 0.00 0.00 0.00", "C2 0.57 2.10 -0.36", "Si3 1.05 -1.05 -2.41", "C -2.10 -0.57 -0.36", "H -2.31 -0.70 -1.43", "H -2.76 0.21 0.02", "H -2.32 -1.51 0.15", "C 1.10 -1.09 1.53", "H 0.92 -2.17 1.44", "H 0.77 -0.77 2.52", "H 2.17 -0.91 1.45", "H 0.70 2.31 -1.43", "H -0.22 2.76 0.01", "H 1.51 2.33 0.15", "Si 2.63 -2.63 -3.00", "Si 2.15 0.60 -3.72", "Si -0.60 -2.15 -3.72", "Si -3.38 0.82 -3.73", "Si -0.82 3.38 -3.73", "Si -2.50 2.50 -2.31", "Si 3.79 1.60 -2.30", "Si -1.60 -3.79 -2.30", "Si -2.02 -0.70 -4.98", "Si 0.70 2.02 -4.98"]}, "run_times": ["the ground state of a slab in VASP, in PBEsol and then r²SCAN, with its answer to a field (85 atoms): 406 s on 16 vCPUs (Intel Xeon).", "the ground state of a slab in VASP, in PBEsol and then r²SCAN and then HSE06 (85 atoms): 509 s on 16 vCPUs (AMD EPYC).", "a core hole of a slab in VASP, in PBEsol and then r²SCAN, 3 runs (85 atoms): 283 to 383 s each on 16 vCPUs (AMD EPYC, Intel Xeon).", "a core hole of a slab in VASP, in PBEsol and then r²SCAN and then HSE06, 3 runs (85 atoms): 357 to 456 s each on 16 vCPUs (AMD EPYC)."]}